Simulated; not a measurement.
{"formula": "YAg6F12", "space_group": "R-3", "property": "band gap", "method": {"name": "HSE06, without phonons or spin–orbit coupling", "program": "dft", "known_error": "We have no test on such magnets, and in our tests on 44 magnetic insulators of 3d metals HSE06 missed the measured gap by 0.7 eV on average."}, "notes": ["The least direct gap is taken within one spin.", "Coordinates of k are in the reciprocal axes of the conventional cell.", "The remaining notes are on the crystal's structure and ground state.", "Without a U, r²SCAN can turn an insulating oxide or halide with moments into a metal.", "r²SCAN can give a metal moments that are too large, or that the real one lacks, and can choose the wrong order."], "structure": {"cell": {"a": 10.34, "c": 9.4}, "sites": [["Ag", "18f", 0.0383, 0.2513, 0.6462], ["Y", "3a", 0, 0, 0], ["F", "18f", 0.0103, 0.227, 0.3976], ["F", "18f", 0.0333, 0.1906, 0.8755]], "relaxed_in": "r²SCAN", "starting_structure": "a calculated one from the Alexandria database"}, "values": {"band_gap_eV": 0.29, "gap_type": "indirect", "valence_top_at": "zone-boundary point k = (0.5, 0.5, 0)", "conduction_bottom_at": "zone-boundary point k = (0.5, 0, 0.5)", "least_direct_gap_eV": 0.33, "least_direct_gap_at": "zone-boundary point k = (0.5, 0, 0.5)", "sizes_of_the_largest_moments_within_atomic_spheres_μB": {"Ag": 0.33, "F": 0.13}}, "ground_state": {"method": "r²SCAN", "program": "dft", "energy_above_hull_meV_per_atom": 48, "band_gap_eV": 0.0, "magnetic_order": "ferromagnetic"}, "notes_on_the_results": {"notes": ["Both edges belong to the minority spin."]}, "run_times": {"this_property": ["HSE06 single point with band energies, 2 runs (19 atoms, 4×4×4 k-mesh, spin-polarised): 2.0 min (bands at 1 k-point) and 2.2 min (bands at 9 k-points) on 16 vCPUs (AMD EPYC).", "PBEsol+U single point, 2 runs (19 atoms, 3×3×3 k-mesh, spin-polarised): 10 s each on 4 vCPUs (AMD EPYC).", "PBEsol+U search for the lowest filling of the orbitals (19 atoms, 3×3×3 k-mesh, spin-polarised, light settings): 61 s on 4 vCPUs (AMD EPYC).", "HSE06 single point with band energies (19 atoms, 4×4×4 k-mesh, bands at 1 k-point, spin-polarised): 2.4 min on 32 vCPUs (AMD EPYC).", "Together these used 2.5 vCPU-hours."]}}